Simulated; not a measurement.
{"title": "Selective deposition: binding and first reactions of aniline on bare Cu(100)", "notation": "A star marks what is bound to the surface.", "series": [{"series": "Selective deposition: aniline on each surface", "what_changes": "the surface"}, {"series": "Selective deposition: each inhibitor on bare Cu(100)", "what_changes": "the inhibitor"}], "method": {"slab": "The slab was cut from the bulk crystal, with 4 atomic layers. The lowest 2 are held at the bulk's places. For this record DFT relaxed all but the 32 held atoms of the slab's 64 (Cu₆₄), in a periodic cell of 10.07 by 10.07 Å at 90° (1.01 nm²) that is 25 Å high.", "dft": "Plane-wave PAW DFT, with a cutoff of 510 eV (around which the plane waves fade out), a 4×4 mesh of k-points shifted from Γ by 0.5 and 0.5 of a step, Gaussian smearing of 0.2 eV and a dipole correction. Each gas is one molecule in a box, at the same cutoff. Structures were converged on r²SCAN+rVV10's own forces, to 0.03 eV/Å unless a doubt says otherwise, by our optimiser, in which a learned potential only chooses the next point. Each energy is then a single point with a search for lower electronic states, magnetic ones included. The values in optB88-vdW, rev-vdW-DF2 and RPBE are such single points on r²SCAN+rVV10's structures, and not those methods' own minima or saddles. RPBE has no dispersion term, so can put a state that dispersion binds, as it does a large adsorbed molecule, far too high.", "search_for_poses": "Poses of the whole molecule were proposed by the learned potential PET-MAD-S 1.6.0 and another learned potential, from 240 starts and by brief heating. DFT relaxed 6 of the lowest. The bound state is the lowest that stayed whole, of those and of the reactions' own starts, and a lower one may exist.", "search_for_reactions": "The sorts of reaction were chosen by rule, from the molecule's groups and the face's sites. Each was searched with the potential PET-MAD (PET-MAD-S 1.6, learned from r²SCAN without spin), with D3(BJ) added, from many docked starts at a few sites of each kind and from the lowest poses, by climbing from half-made bonds and by driving them. DFT followed the likeliest paths of the likeliest sorts, going by their tops and by how firmly their products are held. A product is its own path's, and a lower one may lie at another site. A saddle has a negative curvature in DFT, and was followed down on both sides. No barrier was searched for between the gas, the bound state and a path's own start. A lower path, or another reaction altogether, may exist.", "warnings": "The optimiser's points go through the program's interface for dynamics, which can warn of a trajectory's energy whenever the search jumps to an unrelated structure. A real change of electronic state at a given structure shows against its single point, and is then listed as a doubt.", "states": "All of these are r²SCAN+rVV10's, unless a key names another method. An atom's number is its place in the cell, and a bonded neighbour is any atom within about 1.3 times the sum of the covalent radii, which at a saddle can be a mere contact. Energies count from the surface before the step, with any arriving gas far away. An imaginary wavenumber is from DFT's curvature along a direction that the optimiser's model gave, so its size is a lower limit. Where a molecule has no bound empty level, its LUMO is a state of its box. A d band's centre is taken from 10 eV below the Fermi level to 5 eV above. The dipole is the whole cell's, and is positive where its positive end is on top. Lists of vibrations hold the other atoms still, and so can give a smaller imaginary one. Positions are those of the molecule and the atoms that hold it, with the vacuum along +z."}, "known_errors": ["This method's transition states missed our check against measurements: r²SCAN+rVV10 put 18 of 19, mostly of small molecules on silicon and metals, lower against the gas than experiments do, and was off by 0.38 eV on average (76% of their mean size, or 3.7 decades in a rate at 250 °C), and rev-vdW-DF2 by 0.30 eV (59%). A second check judged r²SCAN+rVV10's mean errors by pass marks that we fixed beforehand. Its measurements are mostly of small molecules, and its desorptions mostly of weakly bound ones, near 200 K. The 55 free-energy barriers to desorption from metals were 22% off, mostly too high, which passes, but is no better than guessing one value for all (rev-vdW-DF2 was 30% off, mostly too low, and misses). Without Au and Ag r²SCAN+rVV10's error is 32%, which would miss. The 31 on bare oxides and graphite were 18% off, which passes (rev-vdW-DF2 was 29% off, and misses). The 20 prefactors of desorption were 1.5 decades off, mostly too high, which only just passes, but is no better than guessing one value for all. The 16 free-energy barriers to a first reaction on metals were 26% off, mostly too low, which misses (rev-vdW-DF2 was 26% off, mostly too low, and misses). The 14 free-energy barriers to a layer's decomposition on metals were 51% off, mostly too high, which misses, and is no better than guessing one value for all (rev-vdW-DF2 was 50% off, and misses). The worst was four times too high, in a perfect layer that left its fragments no free site, and 3 more layers gave no value. The 10 chances that a precursor reacts at a collision were 4.2 decades off, too high in 8, which misses, and is no better than guessing one value for all (rev-vdW-DF2 was 4.0 decades off, too high in 8, and misses). About half of those references are our estimates from the dose that saturates a face, whereas the calculation is for its best site. The 12 chances that H₂ or CH₄ reacts at a collision with a metal were 1.6 decades off, too high in 12, which passes (rev-vdW-DF2 was 1.0 decades off, too high in 10, and passes). The 43 full layers' densities were 27% off, which misses. On metals the outcome was right for 42 of 43 molecules that react on heating, and 18 of 27 that leave whole, which misses. Another 5 of its slowest cases hadn't ended. No rate was checked for a precursor of Mo, Ru or Hf, on a native oxide, or for any precursor on a layer.", "In r²SCAN+rVV10, 39 bound states moved by 0.02 eV on average (1% of the binding), and by 0.2 eV at most. The tops of 34 fastest reactions moved by 0.11 eV (11% of the barrier): four were lower by 0.1 to 0.5 eV, and three were higher, the worst by 0.8 and 1.2 eV. Once a slower reaction's top fell by 0.5 eV, which made it the fastest. Both searches share their potentials and their rules for sites, so they can miss the same path.", "Outside the rates, energies are electronic ones, extrapolated to no smearing, with no zero-point, thermal or entropy terms and no spin–orbit coupling. They hold for this slab and coverage, and the slab's size wasn't varied for this case.", "The face is one ideal slab, without steps, defects or impurities other than any that its description names, and it carries one such molecule in each cell.", "These are calculated steps on ideal slabs, and no forecast of whether or where a film grows, even where the methods agree. A rule that we built on such steps called 22 of 50 published cases of selective deposition rightly (44%), where always saying “no selectivity” gets 25."], "binding": {"value": {"quantity": "adsorption energy, which is negative where it binds. With its sign turned it's the barrier to desorption, if none lies in the way of adsorption", "eV": {"r²SCAN+rVV10": -1.43, "optB88-vdW": -0.91, "rev-vdW-DF2": -0.93, "RPBE": 0.77}, "agreement": "The slab's 3 methods with dispersion agree on the sign, and span 0.52 eV, or 36% of r²SCAN+rVV10's value. RPBE, without dispersion, has the opposite sign to r²SCAN+rVV10."}, "relaxed_poses_above_the_lowest_in_r²SCAN+rVV10_eV": "0.00, 0.00, 0.00, 0.01, 0.01, 0.12. These are the relaxations' own energies, before any search for a lower magnetic state.", "held_by": "3 bonds between its C and the face's Cu and 1 bond between its N and the face's Cu", "shortest_distances_Å": {"its C to the face's Cu": 2.2, "its N to the face's Cu": 2.22}, "states": {"the surface alone": {"bonded_neighbours_Å": {"Cu50": "8 Cu at 2.49 to 2.52", "Cu63": "8 Cu at 2.49 to 2.52"}, "bader_charges_e": {"Cu50": -0.02, "Cu63": -0.02}, "work_function_eV": 4.66, "d_band_centres_from_the_fermi_level_eV": {"Cu50": -2.52, "Cu63": -2.52}, "dipole_e_Å": 0.01}, "the free molecule": {"bonded_neighbours_Å": {"N65": "H72 1.01, H73 1.01, C66 1.39", "C71": "H78 1.08, C70 1.39, C66 1.40"}, "bader_charges_e": {"N65": -1.15, "C71": -0.02}, "homo_lumo_gap_eV": {"r²SCAN+rVV10": 4.29}}, "the bound molecule": {"bonded_neighbours_Å": {"Cu50": "N65 2.22, 8 Cu at 2.49 to 2.60", "Cu63": "C71 2.20, 8 Cu at 2.50 to 2.66", "N65": "H72 1.01, H73 1.01, C66 1.41, Cu50 2.22", "C71": "H78 1.09, C70 1.41, C66 1.42, Cu63 2.20"}, "bader_charges_e": {"Cu50": 0.12, "Cu63": 0.12, "N65": -1.15, "C71": -0.1, "sum over the atoms from the gas": -0.14}, "work_function_eV": 3.25, "dipole_e_Å": 0.78}}, "vibrations": {"method": "r²SCAN+rVV10, harmonic, with imaginary wavenumbers written as negative", "moving_atoms": "C6H7N", "zero_point_energy_less_the_reactants_eV": -0.03, "wavenumbers_per_cm": [3581, 3480, 3173, 3153, 3146, 3138, 3135, 1627, 1528, 1523, 1472, 1442, 1365, 1338, 1239, 1161, 1154, 1112, 1024, 1008, 975, 906, 841, 829, 795, 765, 748, 694, 635, 598, 522, 491, 483, 381, 363, 293, 200, 179, 114, 76, 65, 51]}, "positions_Å": "Cu50 5.03 7.53 11.41; Cu51 5.12 10.12 11.34; Cu52 5.05 12.63 11.38; Cu63 2.46 10.03 11.40; N65 4.80 8.17 13.53; C66 4.32 9.49 13.55; C67 5.21 10.58 13.55; C68 4.71 11.91 13.60; C69 3.33 12.14 13.62; C70 2.43 11.05 13.59; C71 2.92 9.72 13.53; H72 4.17 7.49 13.94; H73 5.74 8.07 13.90; H74 6.27 10.40 13.71; H75 5.41 12.72 13.79; H76 2.95 13.14 13.80; H77 1.38 11.22 13.74; H78 2.24 8.90 13.72"}, "reactions": [{"sort": "scission of its N–H bond", "equation": "aniline → NHPh* + H*, by N–H scission", "reacting_bonds": {"where_the_path's_search_began": "over one Cu atom", "bonds_to_break": ["N65–H73"], "pairs_that_the_search_drew_together": ["H73–Cu64", "N65–Cu64"]}, "outcome": "One saddle was found on the path.", "values": [{"quantity": "barrier, from the bound molecule to the highest saddle", "eV": {"r²SCAN+rVV10": 1.2, "optB88-vdW": 1.21, "rev-vdW-DF2": 1.18, "RPBE": 1.17}, "agreement": "The slab's 3 methods with dispersion span 0.03 eV, or 3% of r²SCAN+rVV10's value."}, {"quantity": "energy of the highest saddle, from the reactants apart", "eV": {"r²SCAN+rVV10": -0.23, "optB88-vdW": 0.3, "rev-vdW-DF2": 0.25, "RPBE": 1.94}, "agreement": "The slab's 3 methods with dispersion disagree on the sign, and span 0.53 eV, or 230% of r²SCAN+rVV10's value. RPBE, without dispersion, has the opposite sign to r²SCAN+rVV10."}, {"quantity": "reaction energy with all the products on the surface, from the reactants apart", "eV": {"r²SCAN+rVV10": -1.32, "optB88-vdW": -0.55, "rev-vdW-DF2": -0.63, "RPBE": 1.13}, "agreement": "The slab's 3 methods with dispersion agree on the sign, and span 0.77 eV, or 58% of r²SCAN+rVV10's value. RPBE, without dispersion, has the opposite sign to r²SCAN+rVV10."}], "states": [{"state": "the path's start", "is": "a minimum", "energy_eV": -1.42, "lengths_Å": {"N65–H73": 1.01, "H73–Cu64": 2.79, "N65–Cu64": 2.98}, "bonded_neighbours_Å": {"Cu64": "8 Cu at 2.47 to 2.55", "N65": "H72 1.01, H73 1.01, C66 1.37", "H73": "N65 1.01"}, "bader_charges_e": {"Cu64": -0.04, "N65": -1.18, "H73": 0.41, "sum over the atoms from the gas": -0.1}, "work_function_eV": 3.7, "dipole_e_Å": 0.53, "other_bonds_since_the_reactants": "Cu51–C67, Cu52–C71, Cu55–C69 and Cu56–C70 formed"}, {"state": "the saddle", "is": "a saddle", "energy_eV": -0.23, "lengths_Å": {"N65–H73": 1.69, "H73–Cu64": 1.68, "N65–Cu64": 2.67}, "imaginary_wavenumber_per_cm": 777, "bonded_neighbours_Å": {"Cu64": "H73 1.68, 8 Cu at 2.47 to 2.59", "N65": "H72 1.02, C66 1.33", "H73": "Cu64 1.68, Cu63 1.72"}, "bader_charges_e": {"Cu64": 0.1, "N65": -1.1, "H73": -0.05, "sum over the atoms from the gas": -0.54}, "work_function_eV": 4.12, "dipole_e_Å": 0.29, "other_bonds_since_the_reactants": "Cu51–C67, Cu52–C71, Cu55–C69, Cu56–C70 and Cu63–H73 formed"}, {"state": "the path's end", "is": "a minimum", "energy_eV": -1.32, "lengths_Å": {"N65–H73": 3.27, "H73–Cu64": 1.96, "N65–Cu64": 2.05}, "bonded_neighbours_Å": {"Cu64": "N65 2.05, 8 Cu at 2.49 to 2.68", "N65": "H72 1.02, C66 1.36, Cu64 2.05, Cu52 2.25", "H73": "Cu59 1.77, Cu60 1.85"}, "bader_charges_e": {"Cu64": 0.28, "N65": -1.16, "H73": -0.3, "sum over the atoms from the gas": -0.92}, "work_function_eV": 3.89, "dipole_e_Å": 0.41, "other_bonds_since_the_reactants": "Cu51–C67, Cu51–C68, Cu52–N65, Cu52–C66, Cu55–C69, Cu56–C70, Cu59–H73 and Cu60–H73 formed"}], "vibrations_at_its_top": {"method": "r²SCAN+rVV10, harmonic, with imaginary wavenumbers written as negative", "moving_atoms": "C6H7N", "zero_point_energy_less_the_reactants_eV": -0.25, "wavenumbers_per_cm": [3426, 3161, 3152, 3142, 3135, 3122, 1513, 1485, 1468, 1419, 1342, 1336, 1316, 1164, 1152, 1136, 1060, 1023, 992, 977, 913, 877, 825, 801, 788, 746, 726, 705, 652, 589, 543, 500, 445, 404, 297, 231, 211, 176, 78, 65, 52, -784]}, "positions_Å": {"the saddle": "Cu51 5.01 -0.06 11.41; Cu52 5.07 2.57 11.38; Cu55 7.59 -0.01 11.42; Cu56 7.57 2.55 11.41; Cu63 2.47 0.02 11.34; Cu64 2.48 2.49 11.35; N65 3.44 2.00 13.79; C66 4.72 1.67 13.60; C67 5.04 0.26 13.50; C68 6.39 -0.17 13.54; C69 7.46 0.76 13.54; C70 7.16 2.14 13.55; C71 5.82 2.60 13.51; H72 3.31 3.01 13.82; H73 2.59 1.28 12.52; H74 4.26 -0.43 13.80; H75 6.60 -1.22 13.71; H76 8.46 0.42 13.77; H77 7.95 2.85 13.80; H78 5.62 3.65 13.72", "the path's end": "Cu51 5.00 -0.06 11.37; Cu52 5.04 2.58 11.31; Cu55 7.60 -0.04 11.43; Cu56 7.57 2.53 11.44; Cu59 0.03 0.00 11.33; Cu60 0.03 2.49 11.34; Cu64 2.51 2.53 11.57; N65 3.79 2.74 13.16; C66 4.91 1.99 13.37; C67 4.80 0.56 13.41; C68 5.95 -0.24 13.54; C69 7.24 0.33 13.59; C70 7.36 1.75 13.65; C71 6.22 2.56 13.53; H72 3.97 3.72 13.37; H73 1.16 1.18 11.99; H74 3.82 0.14 13.61; H75 5.84 -1.30 13.72; H76 8.09 -0.28 13.86; H77 8.31 2.19 13.90; H78 6.31 3.63 13.70"}}, {"sort": "scission of one of its C–H bonds", "equation": "aniline → C₆H₆N* + H*, by C–H scission", "reacting_bonds": {"where_the_path's_search_began": "at a C bonded to two C and one H, over one Cu atom", "bonds_to_break": ["C67–H74"], "pairs_that_the_search_drew_together": ["H74–Cu51", "C67–Cu51"]}, "outcome": "One saddle was found on the path.", "values": [{"quantity": "barrier, from the bound molecule to the highest saddle", "eV": {"r²SCAN+rVV10": 1.39, "optB88-vdW": 1.33, "rev-vdW-DF2": 1.31, "RPBE": 1.05}, "agreement": "The slab's 3 methods with dispersion span 0.08 eV, or 6% of r²SCAN+rVV10's value."}, {"quantity": "energy of the highest saddle, from the reactants apart", "eV": {"r²SCAN+rVV10": -0.03, "optB88-vdW": 0.42, "rev-vdW-DF2": 0.38, "RPBE": 1.82}, "agreement": "The slab's 3 methods with dispersion lie on both sides of zero, and span 0.45 eV."}, {"quantity": "reaction energy with all the products on the surface, from the reactants apart", "eV": {"r²SCAN+rVV10": -0.84, "optB88-vdW": -0.28, "rev-vdW-DF2": -0.31, "RPBE": 1.1}, "agreement": "The slab's 3 methods with dispersion agree on the sign, and span 0.56 eV, or 67% of r²SCAN+rVV10's value. RPBE, without dispersion, has the opposite sign to r²SCAN+rVV10."}], "states": [{"state": "the saddle", "is": "a saddle", "energy_eV": -0.03, "lengths_Å": {"C67–H74": 1.65, "H74–Cu51": 1.58, "C67–Cu51": 2.05}, "imaginary_wavenumber_per_cm": 1093, "bonded_neighbours_Å": {"Cu51": "H74 1.58, C67 2.05, 8 Cu at 2.47 to 2.64", "C67": "C68 1.41, C66 1.42, Cu51 2.05, Cu63 2.19", "H74": "Cu51 1.58"}, "bader_charges_e": {"Cu51": 0.18, "C67": -0.26, "H74": -0.07, "sum over the atoms from the gas": -0.33}, "work_function_eV": 3.56, "dipole_e_Å": 0.6, "other_bonds_since_the_reactants": "Cu50–N65, Cu63–C67 and Cu63–C68 formed"}, {"state": "the path's end", "is": "a minimum", "energy_eV": -0.84, "lengths_Å": {"C67–H74": 3.21, "H74–Cu51": 1.88, "C67–Cu51": 2.0}, "bonded_neighbours_Å": {"Cu51": "C67 2.00, 8 Cu at 2.49 to 2.66", "C67": "C66 1.42, C68 1.42, Cu51 2.00, Cu63 2.16", "H74": "Cu56 1.78, Cu55 1.85"}, "bader_charges_e": {"Cu51": 0.24, "C67": -0.28, "H74": -0.3, "sum over the atoms from the gas": -0.69}, "work_function_eV": 3.72, "dipole_e_Å": 0.51, "other_bonds_since_the_reactants": "Cu50–N65, Cu55–H74, Cu56–H74, Cu63–C67 and Cu63–C68 formed"}]}], "rates": {"about": "Rates are by transition-state theory, from each named method's energies on r²SCAN+rVV10's structures, with a value for each temperature. The spread is the range of the methods' logarithms. rev-vdW-DF2 and optB88-vdW are close kin, so their agreement shows little. Gases are ideal, with their translation, rigid rotation, symmetry number and spin. Calculated vibrations are r²SCAN+rVV10's harmonic ones, of the whole molecule and of the surface's light atoms that it engages. A small imaginary one counts as real, and any under 50 cm⁻¹ is raised to that. Estimated vibrations come from a rule of ours, which turns a gas's rigid motions into soft vibrations and is fitted to calculated ones, so their prefactors are only typical ones. On 919 calculated states, most of them outside that fit, it misses the free energy's thermal part by 12% on average (about 13-fold in a rate at 280 °C), and by far more with bulky ligands, so it's shifted to match a like calculated state where there is one. Every site is taken to cover 0.2 nm², to match the calculated one, to ignore its neighbours and to trap each molecule that strikes it while it's empty. Desorption follows from that by detailed balance. “At once” marks a constant over kT/h, about 10¹³ s⁻¹, where this theory fails and no spread is given. A reaction's rate is how fast an unreacted site is converted for good, if that were its only reaction. A product can fall back until its by-product leaves, or until a further step uses it up, which is assumed to take a second. Only the time that a site spends unreacted is counted, so a rate can exceed that step's. An H atom that splits off an arriving molecule on a metal is assumed not to return. The rate includes the wait for a molecule, so it can't exceed the collisions, and methods that all reach that limit may still differ on the barrier. Tunnelling, other conformers and a weakly bound molecule's free gliding are left out, so the spread isn't the whole error. These are single steps on an ideal face, and not rates of growth.", "celsius": [150, 250, 350, 450], "gas_pressure_Pa": 10, "log10_collisions_with_a_site_per_second": [4.4, 4.4, 4.3, 4.3], "the_whole_molecule": {"vibrations": "calculated", "entropy_of_adsorption_J_per_mol_K_at_250_C_and_1_bar": -182, "desorption": {"log10_prefactor_per_second_at_250_C": 17.7, "arrhenius_activation_energy_eV_at_250_C": {"r²SCAN+rVV10": 1.37, "rev-vdW-DF2": 0.88, "optB88-vdW": 0.85}, "log10_rate_constant_per_second": {"r²SCAN+rVV10": [1.3, 4.4, 6.6, 8.0], "rev-vdW-DF2": [7.2, 9.2, 10.6, 11.5], "optB88-vdW": [7.5, 9.5, 10.8, 11.7], "spread": [6.2, 5.1, 4.2, 3.7]}}, "log10_share_of_sites_taken_if_it_did_not_react": {"r²SCAN+rVV10": [0.0, -0.3, -2.2, -3.7], "rev-vdW-DF2": [-2.8, -4.8, -6.2, -7.2], "optB88-vdW": [-3.1, -5.1, -6.4, -7.4], "spread": [3.1, 4.8, 4.2, 3.7]}}, "reactions": [{"equation": "aniline → NHPh* + H*, by N–H scission", "note": "By r²SCAN+rVV10 at 150 °C its H could return within a second, so its rate holds only if that H is carried off.", "vibrations": "calculated", "over_its_transition_state_from_the_bound_molecule": {"log10_prefactor_per_second_at_250_C": 12.9, "arrhenius_activation_energy_eV_at_250_C": {"r²SCAN+rVV10": 1.0, "rev-vdW-DF2": 0.98, "optB88-vdW": 1.01}, "log10_rate_constant_per_second": {"r²SCAN+rVV10": [1.0, 3.2, 4.8, 5.9], "rev-vdW-DF2": [1.2, 3.4, 5.0, 6.1], "optB88-vdW": [0.9, 3.2, 4.8, 5.9], "spread": [0.3, 0.2, 0.2, 0.2]}}, "log10_reverse_rate_constant_per_second": {"r²SCAN+rVV10": [0.3, 2.8, 4.5, 5.7], "rev-vdW-DF2": [2.9, 4.9, 6.2, 7.2], "optB88-vdW": [3.3, 5.2, 6.5, 7.4], "spread": [3.0, 2.4, 2.0, 1.7]}, "log10_chance_that_a_colliding_molecule_reacts_before_it_leaves": {"r²SCAN+rVV10": [-0.5, -1.2, -1.8, -2.1], "rev-vdW-DF2": [-6.0, -5.8, -5.6, -5.4], "optB88-vdW": [-6.6, -6.3, -6.0, -5.8], "spread": [6.1, 5.1, 4.2, 3.7]}, "log10_rate_per_site_per_second_if_it_were_the_only_reaction": {"r²SCAN+rVV10": [1.0, 2.9, 2.6, 2.2], "rev-vdW-DF2": [-1.6, -1.4, -1.3, -1.1], "optB88-vdW": [-2.2, -1.9, -1.7, -1.5], "spread": [3.2, 4.8, 4.3, 3.7]}}, {"equation": "aniline → C₆H₆N* + H*, by C–H scission", "note": "By r²SCAN+rVV10 at 150 °C its H could return within a second, so its rate holds only if that H is carried off.", "vibrations": "calculated and estimated", "over_its_transition_state_from_the_bound_molecule": {"log10_prefactor_per_second_at_250_C": 12.9, "log10_rate_constant_per_second": {"r²SCAN+rVV10": [-2.3, 0.6, 2.6, 4.0], "rev-vdW-DF2": [-1.3, 1.4, 3.3, 4.6], "optB88-vdW": [-1.5, 1.3, 3.1, 4.5], "spread": [1.0, 0.8, 0.7, 0.6]}}, "log10_rate_per_site_per_second_if_it_were_the_only_reaction": {"r²SCAN+rVV10": [-2.3, 0.3, 0.4, 0.3], "rev-vdW-DF2": [-4.1, -3.4, -3.0, -2.6], "optB88-vdW": [-4.6, -3.8, -3.3, -2.9], "spread": [2.3, 4.1, 3.7, 3.2]}}]}, "run_times": ["placing of the adsorbate's starts, by geometry alone: 7 s on 4 vCPUs (AMD EPYC).", "relaxations with a learned potential, and not DFT, 2 runs (78 atoms): 2 to 23 s each on one shared H100.", "anneals by molecular dynamics, and relaxations with a learned potential, and not DFT, 3 runs (78 atoms): 45 to 65 s each on one shared H100.", "search for poses with the learned potential PET-MAD-S 1.6.0 and D3 (78 atoms): 1,326 s on 16 vCPUs (AMD EPYC).", "r²SCAN+rVV10 relaxation, with the learned potential PET-MAD choosing the steps, 9 runs (64 to 78 atoms): 86 to 932 s each on 16 vCPUs (AMD EPYC, Intel Xeon).", "r²SCAN+rVV10 single point, with a search for lower electronic states, 10 runs (64 to 78 atoms): 467 to 891 s each on 16 vCPUs (AMD EPYC, Intel Xeon).", "r²SCAN+rVV10 relaxation of a molecule in the DFT code, with the learned potential PET-MAD choosing the steps (14 atoms): 25 s on 8 vCPUs (AMD EPYC).", "r²SCAN+rVV10 single point of a molecule in the DFT code, with a search for lower electronic states (14 atoms): 47 s on 8 vCPUs (AMD EPYC).", "search for the step's paths with the learned potential PET-MAD and D3(BJ), 2 runs (78 atoms): 1,010 to 3,533 s each on 16 vCPUs (AMD EPYC, Intel Xeon).", "r²SCAN+rVV10 search for saddles and their ends in the DFT code, with the learned potential PET-MAD choosing the steps, 2 runs (78 atoms): 2,312 to 5,349 s each on 32 vCPUs (AMD EPYC, Intel Xeon).", "rev-vdW-DF2 single point of a molecule in the DFT code, with a search for lower electronic states (14 atoms): 17 s on 8 vCPUs (AMD EPYC).", "optB88-vdW single point of a molecule in the DFT code, with a search for lower electronic states (14 atoms): 16 s on 8 vCPUs (AMD EPYC).", "RPBE single point of a molecule in the DFT code, with a search for lower electronic states (14 atoms): 9 s on 8 vCPUs (AMD EPYC).", "rev-vdW-DF2 single point, with a search for lower electronic states, 2 runs (64 to 78 atoms): 282 to 575 s each on 16 vCPUs (AMD EPYC, Intel Xeon).", "optB88-vdW single point, with a search for lower electronic states, 2 runs (64 to 78 atoms): 221 to 544 s each on 16 vCPUs (AMD EPYC, Intel Xeon).", "RPBE single point, with a search for lower electronic states, 2 runs (64 to 78 atoms): 200 to 278 s each on 16 vCPUs (AMD EPYC).", "rev-vdW-DF2 single points on 3 structures in the DFT code, with a search for lower electronic states, 2 runs (78 atoms): 1,142 to 1,736 s each on 16 vCPUs (AMD EPYC, Intel Xeon).", "optB88-vdW single points on 3 structures in the DFT code, with a search for lower electronic states, 2 runs (78 atoms): 1,303 to 3,054 s each on 16 vCPUs (AMD EPYC, Intel Xeon).", "RPBE single points on 3 structures in the DFT code, with a search for lower electronic states, 2 runs (78 atoms): 904 to 1,139 s each on 16 vCPUs (AMD EPYC).", "r²SCAN+rVV10 force constants by finite differences in the DFT code, 4 runs (78 atoms): 3,752 to 4,817 s each on 16 vCPUs (AMD EPYC).", "r²SCAN+rVV10 force constants by finite differences in the DFT code (14 atoms): 442 s on 8 vCPUs (AMD EPYC)."]}